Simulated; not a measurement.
{"material": "amorphous SiO₂/largely crystalline HfO₂ with an oxide layer of 75% Zr and 25% Na", "family": "dipole layers between amorphous silica and largely crystalline hafnia", "design": {"dopant": "Zr", "codopant": "Na", "share": 25}, "added_cations_1e14_per_cm2": {"Na": 1.81, "Zr": 5.44}, "method": "Learned potentials made this structure. NEP89 quenched the two films, and PET-MAD relaxed them, and then, with every mass set to 25 u, melted the middle of the stack at 5000 K, held it at 3200 K for 4.5 ps, cooled it to 1400 K in 9 ps and then to 100 K, and relaxed it. r²SCAN at 500 eV (PAW, Γ point, dipole correction) then relaxed it for up to 12 steps, towards 0.12 eV/Å. Atoms tagged 0 stayed where the potentials put them, and those tagged 2 moved as one body. The undoped stacks' and crystalline oxides' values were calculated beforehand in the DFT code, with the same PAW files. A threshold shift is the vacuum step of a blank, which is the same stack with a layer of HfO₂, less this stack's.", "check_against_measurements": "This method missed its check: for six elements, differences between mean shifts were 0.32 V off, where 0.25 was allowed and predicting no change gives 0.44. That supports a large change's direction, and not its size. The other quantities are unchecked. No measured shift was compared for Na. No measured shift was compared for Zr.", "limits": "There is no silicon channel, gate metal or fixed charge, and the layer was put at the interface by hand. The potentials have no explicit long-range electrostatics. PET-MAD's energies favour large dipoles more than r²SCAN's do, so it probably exaggerates differences between layers. The slab's free faces can set its gap. The melt's height is fixed by an assumed volume for each oxide, which the added thickness mostly repeats.", "note": "This is one small glass. Its step scatters from glass to glass by 0.6 to 1.2 V, depending on the layer, so only the mean of many is a prediction. A state's shares are as the DFT code divides it among the atoms, and another division would give other shares.", "zero_of_the_shifts": "The blank only adds HfO₂ to HfO₂, which should shift nothing, yet its vacuum step lies 0.26 ± 0.05 V from that of the stack with no layer, for an unknown cause. So the zero of these shifts is unsure by about that much, and those from the blank were mostly more negative than the measured ones.", "threshold_shift_of_all_cells_V": {"mean": -0.462, "standard_error": 0.076, "cells": 128, "mean_from_the_stack_with_no_layer": -0.198}, "r2SCAN": {"vacuum_step_hafnia_less_silica_eV": -2.419, "slab_gap_eV": 3.404, "highest_filled_state_shares": {"O": 0.95, "Si": 0.05, "Hf": 0.0, "Zr": 0.0, "Na": 0.0}, "lowest_empty_state_shares": {"O": 0.4, "Si": 0.0, "Hf": 0.59, "Zr": 0.01, "Na": 0.0}, "threshold_shift_V": 1.468, "largest_force_left_eV_per_angstrom": 0.071, "dopants": {"Na": {"effective_coordination_number": 4.39, "oxygen_bond_angstrom": 2.409, "share_of_its_oxygens_on_Si": 0.89, "share_of_its_oxygens_on_Hf": 0.11}, "Zr": {"effective_coordination_number": 4.98, "oxygen_bond_angstrom": 2.048, "share_of_its_oxygens_on_Si": 0.46, "share_of_its_oxygens_on_Hf": 0.46}}, "Si_O_Si_bridges": 42, "oxygens_on_one_Si": 13, "O_O_bonds": 0}, "structure_from_the_learned_potentials": {"cell_angstrom": [10.5, 10.5, 29.0], "elements": "O O O O Si O O Si O O O Si O O Si O O Si O O O O O O O O O O Si O Si O Si O O Si O Si O O O O Si O Si O O Si O O Si Si Si O O Si O O O O O Si Si O Si Si O Si Si Si O O O O O O O O O O Hf Hf Hf Hf Hf O Hf O O Hf Hf O O O O O O O O Hf O O O Hf Hf O Hf O O Hf Hf O Hf O O Hf O O O O O O Hf O O Hf Hf Hf O O Hf Hf Hf O Hf O O O O O O O O O Zr Na Zr O O O O O O O Zr Na O O O O Zr O O Zr Zr", "tags": "010000101011000010001100101101100111011101101010101010001111111000110110212121212221211122121222221122121221111222212111122112112111222211111221111111111111111111111", "positions_angstrom": [[1.927, 1.31, 7.705], [9.24, 8.871, 14.96], [3.949, 4.829, 5.934], [0.362, 1.265, 5.584], [1.901, 1.433, 6.072], [4.692, 8.739, 5.45], [5.621, 4.734, 16.006], [2.369, 4.428, 6.064], [0.573, 1.34, 11.972], [0.579, 6.617, 7.507], [1.001, 6.512, 11.703], [4.269, 5.67, 16.198], [9.398, 4.539, 7.285], [5.057, 4.369, 8.134], [8.849, 8.543, 6.129], [2.846, 0.21, 5.558], [0.731, 9.147, 11.948], [0.757, 1.27, 8.821], [10.086, 7.746, 5.408], [2.122, 8.178, 5.928], [9.227, 10.396, 12.633], [9.006, 5.474, 11.559], [7.41, 8.107, 5.496], [7.438, 3.297, 8.51], [5.371, 3.213, 10.462], [5.612, 6.641, 6.743], [5.028, 7.827, 9.571], [2.729, 8.196, 10.627], [5.364, 5.053, 6.703], [0.729, 3.994, 11.939], [4.499, 2.923, 11.808], [6.166, 9.104, 7.568], [8.04, 3.655, 7.033], [2.911, 2.618, 11.546], [0.114, 5.116, 9.6], [9.169, 8.43, 9.354], [9.86, 1.13, 8.017], [10.302, 10.393, 11.299], [4.21, 0.026, 14.538], [0.908, 2.637, 9.701], [2.357, 2.89, 5.51], [9.101, 9.841, 10.184], [7.655, 6.164, 10.919], [6.804, 4.389, 6.222], [1.292, 2.601, 11.27], [1.598, 4.3, 7.519], [4.628, 8.471, 12.392], [5.981, 8.136, 6.26], [8.532, 0.89, 15.033], [1.528, 5.65, 5.309], [5.516, 0.766, 13.804], [9.491, 1.085, 6.43], [6.163, 3.994, 9.271], [8.904, 10.156, 5.978], [3.611, 9.394, 7.756], [0.962, 7.053, 5.99], [4.603, 4.124, 12.908], [0.182, 7.895, 9.683], [8.095, 7.507, 10.155], [0.881, 0.106, 9.908], [6.895, 5.302, 9.806], [9.455, 10.317, 14.212], [4.288, 8.602, 10.827], [8.875, 8.168, 7.703], [4.966, 9.235, 8.647], [0.256, 5.11, 8.023], [6.611, 6.181, 12.139], [0.061, 5.289, 11.192], [3.306, 9.262, 6.156], [1.184, 7.959, 10.95], [4.672, 10.082, 10.049], [8.444, 2.309, 6.209], [2.553, 6.652, 23.629], [6.537, 10.064, 13.622], [2.549, 1.403, 23.632], [5.114, 1.57, 12.477], [6.051, 9.092, 23.688], [4.464, 5.886, 17.881], [4.298, 1.442, 21.678], [8.115, 8.134, 17.901], [9.552, 5.281, 22.158], [4.301, 2.696, 23.262], [0.802, 7.944, 23.259], [9.668, 4.501, 17.704], [7.8, 7.945, 23.259], [9.433, 2.886, 19.319], [0.746, 6.945, 19.601], [9.531, 0.4, 20.094], [7.8, 1.445, 21.677], [0.801, 2.694, 23.26], [0.709, 1.863, 19.56], [2.552, 9.093, 23.691], [4.84, 0.632, 17.85], [0.803, 4.166, 21.871], [0.797, 1.444, 21.676], [2.551, 3.844, 23.689], [9.55, 6.649, 23.63], [7.798, 6.695, 21.675], [4.155, 8.592, 18.098], [2.404, 9.527, 18.334], [6.049, 6.652, 23.63], [9.551, 3.84, 23.683], [2.482, 8.053, 19.871], [2.553, 0.031, 22.163], [9.516, 9.551, 18.564], [6.051, 1.403, 23.632], [6.051, 5.281, 22.159], [6.041, 2.894, 19.735], [9.569, 5.59, 19.981], [7.853, 6.816, 19.599], [4.352, 1.717, 19.565], [7.801, 9.418, 21.872], [6.051, 0.032, 22.162], [9.552, 9.089, 23.683], [6.052, 3.843, 23.686], [7.739, 1.698, 19.494], [4.299, 6.693, 21.673], [7.335, 2.872, 17.538], [6.14, 8.063, 19.599], [2.562, 0.318, 19.863], [5.976, 5.557, 19.986], [4.301, 4.166, 21.872], [4.301, 7.943, 23.26], [7.84, 0.21, 18.115], [0.84, 5.583, 18.097], [7.801, 2.696, 23.26], [6.098, 9.486, 18.114], [6.031, 4.318, 18.241], [4.301, 9.416, 21.873], [2.677, 5.553, 19.941], [2.536, 4.348, 18.272], [4.291, 7.089, 19.598], [9.553, 0.031, 22.16], [0.805, 9.417, 21.873], [2.551, 5.281, 22.159], [7.8, 4.168, 21.871], [6.025, 0.323, 20.033], [9.333, 5.9, 16.249], [7.558, 3.91, 14.083], [9.532, 8.127, 19.984], [4.226, 3.091, 17.82], [9.551, 1.399, 23.632], [0.8, 6.692, 21.675], [2.572, 2.838, 19.786], [8.25, 7.49, 15.913], [2.275, 4.444, 13.977], [5.469, 8.483, 14.31], [7.752, 5.383, 18.146], [6.92, 7.022, 14.499], [5.821, 1.831, 15.045], [0.707, 8.441, 18.051], [0.382, 0.549, 17.991], [2.425, 2.436, 15.318], [4.35, 6.763, 15.016], [4.005, 1.517, 16.15], [2.218, 0.029, 13.189], [2.844, 4.946, 16.256], [6.245, 8.846, 16.219], [0.458, 0.308, 14.687], [1.047, 3.06, 17.841], [7.796, 2.595, 15.544], [2.506, 0.31, 16.739], [9.73, 3.084, 16.156], [0.81, 1.61, 16.146], [6.151, 5.184, 13.778]]}, "structure_after_r2SCAN": {"cell_angstrom": [10.5, 10.5, 29.0], "elements": "O O O O Si O O Si O O O Si O O Si O O Si O O O O O O O O O O Si O Si O Si O O Si O Si O O O O Si O Si O O Si O O Si Si Si O O Si O O O O O Si Si O Si Si O Si Si Si O O O O O O O O O O Hf Hf Hf Hf Hf O Hf O O Hf Hf O O O O O O O O Hf O O O Hf Hf O Hf O O Hf Hf O Hf O O Hf O O O O O O Hf O O Hf Hf Hf O O Hf Hf Hf O Hf O O O O O O O O O Zr Na Zr O O O O O O O Zr Na O O O O Zr O O Zr Zr", "tags": "010000101011000010001100101101100111011101101010101010001111111000110110212121212221211122121222221122121221111222212111122112112111222211111221111111111111111111111", "positions_angstrom": [[1.927, 1.31, 7.705], [8.967, 9.215, 14.784], [3.949, 4.829, 5.934], [0.362, 1.265, 5.584], [1.901, 1.433, 6.072], [4.692, 8.739, 5.45], [5.244, 5.326, 15.749], [2.369, 4.428, 6.064], [0.713, 1.38, 11.937], [0.579, 6.617, 7.507], [0.947, 6.534, 11.737], [3.895, 6.25, 15.998], [9.398, 4.539, 7.285], [5.057, 4.369, 8.134], [8.849, 8.543, 6.129], [2.846, 0.21, 5.558], [0.612, 9.18, 11.959], [0.757, 1.27, 8.821], [10.086, 7.746, 5.408], [2.122, 8.178, 5.928], [9.17, 10.675, 12.483], [8.907, 5.67, 11.501], [7.41, 8.107, 5.496], [7.438, 3.297, 8.51], [5.425, 3.47, 10.507], [5.612, 6.641, 6.743], [4.951, 7.832, 9.574], [2.636, 8.23, 10.618], [5.364, 5.053, 6.703], [0.49, 4.023, 11.93], [4.351, 3.254, 11.696], [6.166, 9.104, 7.568], [8.04, 3.655, 7.033], [2.805, 3.029, 11.281], [0.096, 5.156, 9.6], [9.137, 8.524, 9.321], [9.86, 1.13, 8.017], [10.316, 10.481, 11.234], [3.991, 0.417, 14.476], [0.744, 2.657, 9.666], [2.357, 2.89, 5.51], [9.133, 9.957, 10.102], [7.584, 6.335, 10.788], [6.804, 4.389, 6.222], [1.206, 2.724, 11.209], [1.598, 4.3, 7.519], [4.503, 8.604, 12.347], [5.981, 8.136, 6.26], [8.469, 1.294, 14.847], [1.528, 5.65, 5.309], [5.282, 1.131, 13.712], [9.491, 1.085, 6.43], [6.21, 4.093, 9.235], [8.904, 10.156, 5.978], [3.611, 9.394, 7.756], [0.962, 7.053, 5.99], [4.39, 4.455, 12.805], [0.095, 7.89, 9.716], [7.977, 7.727, 10.123], [0.941, 0.111, 9.901], [6.979, 5.443, 9.613], [9.326, 10.632, 14.067], [4.189, 8.662, 10.775], [8.875, 8.168, 7.703], [4.966, 9.235, 8.647], [0.256, 5.11, 8.023], [6.47, 6.37, 11.937], [-0.054, 5.367, 11.171], [3.306, 9.262, 6.156], [1.101, 7.99, 10.97], [4.646, 10.11, 10.019], [8.444, 2.309, 6.209], [2.274, 7.298, 23.372], [6.325, 10.459, 13.53], [2.27, 2.049, 23.375], [4.825, 1.87, 12.385], [5.772, 9.738, 23.43], [4.115, 6.412, 17.676], [4.019, 2.088, 21.42], [7.954, 8.65, 17.672], [9.272, 5.927, 21.9], [4.022, 3.342, 23.004], [0.523, 8.59, 23.002], [9.422, 5.027, 17.441], [7.521, 8.591, 23.002], [9.149, 3.476, 19.066], [0.479, 7.556, 19.35], [9.248, 1.008, 19.833], [7.521, 2.091, 21.42], [0.522, 3.34, 23.003], [0.429, 2.449, 19.286], [2.272, 9.739, 23.434], [4.56, 1.196, 17.611], [0.524, 4.812, 21.614], [0.518, 2.09, 21.418], [2.272, 4.49, 23.432], [9.271, 7.295, 23.372], [7.519, 7.341, 21.417], [3.878, 9.162, 17.852], [2.145, 10.114, 18.099], [5.77, 7.298, 23.372], [9.272, 4.486, 23.425], [2.214, 8.672, 19.644], [2.274, 0.677, 21.905], [9.251, 10.127, 18.317], [5.772, 2.049, 23.375], [5.772, 5.927, 21.901], [5.754, 3.507, 19.486], [9.28, 6.201, 19.732], [7.592, 7.406, 19.335], [4.074, 2.316, 19.305], [7.522, 10.064, 21.614], [5.772, 0.678, 21.904], [9.272, 9.735, 23.426], [5.772, 4.489, 23.429], [7.452, 2.29, 19.233], [4.02, 7.339, 21.415], [7.048, 3.431, 17.315], [5.88, 8.666, 19.338], [2.278, 0.926, 19.616], [5.708, 6.169, 19.72], [4.022, 4.812, 21.615], [4.021, 8.589, 23.002], [7.56, 0.782, 17.849], [0.558, 6.154, 17.88], [7.522, 3.342, 23.003], [5.813, 10.072, 17.872], [5.751, 4.91, 17.987], [4.022, 10.062, 21.616], [2.387, 6.176, 19.71], [2.241, 4.932, 18.048], [4.012, 7.689, 19.346], [9.274, 0.677, 21.902], [0.526, 10.063, 21.616], [2.272, 5.927, 21.902], [7.521, 4.814, 21.613], [5.755, 0.942, 19.785], [9.113, 6.314, 15.949], [7.37, 4.241, 13.957], [9.275, 8.744, 19.771], [3.942, 3.648, 17.575], [9.272, 2.045, 23.375], [0.521, 7.338, 21.418], [2.291, 3.447, 19.546], [7.959, 7.872, 15.739], [2.015, 4.931, 13.678], [5.206, 8.89, 14.226], [7.46, 5.986, 17.84], [6.57, 7.362, 14.358], [5.598, 2.253, 14.898], [0.457, 9.031, 17.82], [0.086, 1.128, 17.732], [2.125, 2.924, 14.987], [3.867, 7.519, 15.046], [3.716, 2.14, 15.92], [2.059, 0.005, 13.248], [2.52, 5.441, 16.012], [6.075, 9.256, 16.089], [0.326, 0.536, 14.616], [0.775, 3.627, 17.578], [7.589, 2.933, 15.39], [2.238, 0.972, 16.576], [9.461, 3.554, 15.955], [0.519, 2.096, 15.848], [5.97, 5.494, 13.594]]}, "run_times": ["melt and quench of 2 cells with the learned potential PET-MAD, 64 runs (165 atoms): 2,110 to 6,546 s each on 4 vCPUs (AMD EPYC, Intel Xeon).", "r²SCAN relaxation, 128 runs (165 atoms): 109 to 1,124 s each on 16 vCPUs (AMD EPYC, Intel Xeon).", "HSE06 single point, 4 runs (165 atoms): 453 to 757 s each on 16 vCPUs (AMD EPYC)."]}